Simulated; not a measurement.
{"material": "amorphous Hf₀.₈Be₀.₂O₁.₁N₀.₄₇ on Si", "family": "amorphous insulators on silicon, germanium and other cubic channels", "design": {"channel": "Si", "host": "Hf", "guest": "Be", "share": 0.2, "nitrogen": 0.3}, "what": "one cell of amorphous Hf₀.₈Be₀.₂O₁.₁N₀.₄₇", "formula": "Be8Hf34N20O46", "method": "Quenched from the melt with the learned potential PET-MAD, which also gave the vibrations, and relaxed with its cell in r²SCAN (our DFT code). The gap with vibrations is from one snapshot, so its difference from the gap at rest is noisy. A gap is at Γ. It passes over one filled level for every 20 anions, and up to as many empty ones that are spread over fewer than ten atoms. The optical permittivity is from r²SCAN in VASP.", "check_against_measurements": {"summary": "This method failed its check, against internal photoemission from one group on 12 channels and photoemission from seven groups on silicon. Between channels, a change in the insulator's conduction edge over the channel's valence edge was 0.68 eV off (root mean square), where 0.5 was allowed and predicting no change gives 0.70. A change of insulator was 0.69 eV off for electrons, against 0.64, and 0.87 for holes, against 0.92. Without silica, both were about twice as far off as predicting no change. Against internal photoemission, the conduction edges of insulators other than silica lay 0.5 eV too low on silicon, on average, and 0.5 eV too high on germanium. Barriers for holes were 0.7 eV too high on average, and Al₂O₃'s and HfO₂'s on silicon 0.9 to 2.3 eV too high. Nine of the alloy channels weren't compared, SiGe among them. The channel's gap, which the barrier for electrons subtracts, is unchecked, as are the density, the permittivity and the bonds.", "properties": {}}, "caveats": ["By our own rule, a cell is partly crystallised if its cations' strongest Bragg peak is over half a perfect crystal's. Glassy ones have 0.15 to 0.4 of it, and some lie between.", "The hybrid's gaps of these glasses can miss those of real films by about 2 eV either way. Silica's is 9.9 eV against a measured 8.9 (Afanas'ev and Stesmans, 2000)."], "quench_ps": 13.8, "partly_crystallised": false, "density_g_cm3": 8.806, "optical_permittivity_zz": 4.799, "gap_ev": {"r2scan": 2.933, "hse06": 3.778, "dielectric_dependent_pbe0": 4.194, "dielectric_dependent_pbe0_with_vibrations": 4.304}, "cations": {"Be": {"anions_around": 3.375, "median_bond_angstrom": 1.615}, "Hf": {"anions_around": 6.147, "median_bond_angstrom": 2.125}}, "largest_force_left_ev_angstrom": 0.048, "structure_from_learned_potential": {"lattice_angstrom": [[11.045, 0.0, 0.0], [0.0, 11.045, 0.0], [0.0, 0.0, 11.045]], "sites_fractional": [["Hf", 0.9844, 0.7387, 0.8119], ["O", 0.9727, 0.2947, 0.6977], ["N", 0.5273, 0.5327, 0.6808], ["Hf", 0.842, 0.5229, 0.0343], ["Hf", 0.1618, 0.8187, 0.2922], ["Hf", 0.9893, 0.0363, 0.0643], ["O", 0.0369, 0.1681, 0.1746], ["Hf", 0.169, 0.246, 0.292], ["Hf", 0.603, 0.5774, 0.2182], ["O", 0.0702, 0.254, 0.4465], ["Be", 0.9861, 0.3749, 0.4036], ["N", 0.2285, 0.6338, 0.6218], ["Hf", 0.0928, 0.0683, 0.8076], ["Hf", 0.7381, 0.8006, 0.9756], ["Hf", 0.3375, 0.5161, 0.7071], ["Hf", 0.318, 0.7769, 0.5521], ["Hf", 0.541, 0.8219, 0.703], ["Hf", 0.9522, 0.1714, 0.5559], ["Hf", 0.4076, 0.0514, 0.3144], ["O", 0.248, 0.5195, 0.0561], ["O", 0.6164, 0.9607, 0.0079], ["N", 0.1472, 0.0017, 0.9785], ["O", 0.8193, 0.9461, 0.1161], ["Hf", 0.6426, 0.0556, 0.6154], ["O", 0.4203, 0.4576, 0.9038], ["O", 0.2081, 0.8985, 0.4693], ["Be", 0.8609, 0.0144, 0.8022], ["N", 0.3753, 0.9638, 0.0053], ["O", 0.324, 0.891, 0.2441], ["N", 0.9257, 0.1096, 0.9033], ["N", 0.8319, 0.647, 0.8924], ["O", 0.559, 0.94, 0.2508], ["O", 0.1157, 0.8843, 0.7749], ["O", 0.8815, 0.3595, 0.9418], ["Hf", 0.0449, 0.4025, 0.8624], ["O", 0.7772, 0.9019, 0.3643], ["O", 0.3562, 0.8263, 0.7275], ["N", 0.6956, 0.8796, 0.5845], ["O", 0.7603, 0.5856, 0.6155], ["Hf", 0.682, 0.5819, 0.7977], ["O", 0.2727, 0.1211, 0.1899], ["O", 0.1428, 0.2433, 0.8764], ["N", 0.4944, 0.7325, 0.5261], ["Hf", 0.2934, 0.5659, 0.2235], ["Hf", 0.0749, 0.6508, 0.5117], ["O", 0.0335, 0.9001, 0.1901], ["N", 0.7986, 0.2027, 0.2403], ["Hf", 0.5981, 0.8555, 0.4198], ["N", 0.3224, 0.1946, 0.4116], ["Be", 0.263, 0.0428, 0.0664], ["O", 0.5372, 0.9941, 0.7562], ["O", 0.0017, 0.4936, 0.4858], ["Be", 0.13, 0.6127, 0.041], ["O", 0.7795, 0.1162, 0.5007], ["O", 0.8654, 0.8778, 0.8588], ["Hf", 0.5394, 0.3663, 0.025], ["N", 0.9888, 0.7708, 0.3928], ["O", 0.9913, 0.5374, 0.7425], ["O", 0.5633, 0.2485, 0.8242], ["O", 0.1185, 0.7149, 0.9336], ["N", 0.6161, 0.7448, 0.8428], ["N", 0.4692, 0.9934, 0.496], ["Hf", 0.2562, 0.8435, 0.899], ["N", 0.3661, 0.7129, 0.9825], ["N", 0.4643, 0.4473, 0.1774], ["O", 0.0048, 0.3655, 0.2659], ["O", 0.7452, 0.0942, 0.7597], ["O", 0.6156, 0.7167, 0.0974], ["Hf", 0.5551, 0.3451, 0.6733], ["Hf", 0.7682, 0.2361, 0.8729], ["Hf", 0.3157, 0.2903, 0.8536], ["Hf", 0.4924, 0.0752, 0.9181], ["N", 0.6668, 0.2121, 0.0353], ["O", 0.1502, 0.6785, 0.1752], ["Be", 0.936, 0.2528, 0.2227], ["Hf", 0.4524, 0.8168, 0.105], ["O", 0.2136, 0.4551, 0.8218], ["Be", 0.7381, 0.2978, 0.1443], ["O", 0.6678, 0.6786, 0.3618], ["Hf", 0.8838, 0.4462, 0.6269], ["O", 0.8439, 0.6878, 0.1265], ["N", 0.582, 0.4205, 0.424], ["O", 0.9426, 0.0208, 0.6765], ["Be", 0.3513, 0.5666, 0.975], ["Hf", 0.6087, 0.5822, 0.5134], ["O", 0.9659, 0.7541, 0.6263], ["Hf", 0.3514, 0.1442, 0.5872], ["O", 0.4091, 0.2295, 0.0001], ["N", 0.7188, 0.4408, 0.1606], ["O", 0.7402, 0.3691, 0.7217], ["O", 0.2626, 0.4037, 0.3059], ["O", 0.8541, 0.3308, 0.4774], ["O", 0.2278, 0.6723, 0.3921], ["O", 0.6657, 0.4682, 0.9348], ["Hf", 0.4438, 0.3349, 0.3283], ["O", 0.006, 0.0173, 0.4604], ["O", 0.5651, 0.2119, 0.5509], ["O", 0.4369, 0.6773, 0.2425], ["Hf", 0.7015, 0.2533, 0.3932], ["Hf", 0.677, 0.0673, 0.1615], ["Be", 0.1315, 0.0003, 0.5203], ["N", 0.5506, 0.1847, 0.2827], ["N", 0.3641, 0.331, 0.6648], ["O", 0.1729, 0.0944, 0.6168], ["Hf", 0.8872, 0.8881, 0.5227], ["O", 0.3408, 0.1185, 0.789], ["O", 0.025, 0.514, 0.011], ["Hf", 0.8833, 0.8134, 0.2463]]}, "structure_after_r2scan": {"lattice_angstrom": [[11.151, 0.032, 0.041], [0.032, 10.914, -0.262], [0.041, -0.262, 11.096]], "sites_fractional": [["Hf", 0.9884, 0.7369, 0.8102], ["O", 0.9756, 0.2993, 0.6995], ["N", 0.5294, 0.5438, 0.6829], ["Hf", 0.8457, 0.5217, 0.0352], ["Hf", 0.1579, 0.8224, 0.2872], ["Hf", 0.9882, 0.0331, 0.061], ["O", 0.0335, 0.1613, 0.1808], ["Hf", 0.1688, 0.2507, 0.2927], ["Hf", 0.6104, 0.5941, 0.2085], ["O", 0.0696, 0.2544, 0.447], ["Be", 0.9831, 0.3718, 0.4075], ["N", 0.2282, 0.6315, 0.6094], ["Hf", 0.0939, 0.0723, 0.8097], ["Hf", 0.7404, 0.8043, 0.9736], ["Hf", 0.3365, 0.5303, 0.7068], ["Hf", 0.3195, 0.7781, 0.54], ["Hf", 0.5385, 0.8079, 0.7027], ["Hf", 0.9567, 0.1714, 0.5582], ["Hf", 0.4033, 0.0486, 0.3114], ["O", 0.2558, 0.5191, 0.0555], ["O", 0.61, 0.9612, 0.0083], ["N", 0.1481, 0.0049, 0.9761], ["O", 0.8149, 0.9459, 0.1158], ["Hf", 0.6465, 0.0549, 0.639], ["O", 0.4306, 0.458, 0.9082], ["O", 0.203, 0.8981, 0.4667], ["Be", 0.8683, 0.0129, 0.8081], ["N", 0.3739, 0.968, 0.999], ["O", 0.315, 0.8953, 0.2315], ["N", 0.9345, 0.1138, 0.9044], ["N", 0.8332, 0.6455, 0.8985], ["O", 0.5566, 0.9384, 0.2489], ["O", 0.1158, 0.8805, 0.7718], ["O", 0.8888, 0.3603, 0.9362], ["Hf", 0.0502, 0.4066, 0.8603], ["O", 0.7721, 0.9009, 0.3681], ["O", 0.3553, 0.8131, 0.7227], ["N", 0.6861, 0.8782, 0.5845], ["O", 0.762, 0.5864, 0.6205], ["Hf", 0.6847, 0.5767, 0.8005], ["O", 0.2729, 0.1274, 0.1876], ["O", 0.1497, 0.2507, 0.8734], ["N", 0.4929, 0.7248, 0.5183], ["Hf", 0.3008, 0.5671, 0.224], ["Hf", 0.0752, 0.6535, 0.5037], ["O", 0.0313, 0.8963, 0.1832], ["N", 0.7938, 0.2042, 0.2453], ["Hf", 0.5898, 0.8549, 0.4201], ["N", 0.3212, 0.198, 0.412], ["Be", 0.2622, 0.0453, 0.0652], ["O", 0.5301, 0.9836, 0.7566], ["O", 0.9986, 0.4952, 0.4878], ["Be", 0.1355, 0.6132, 0.0411], ["O", 0.7787, 0.1147, 0.5188], ["O", 0.8739, 0.8784, 0.8654], ["Hf", 0.5425, 0.3718, 0.0324], ["N", 0.987, 0.7711, 0.3884], ["O", 0.9946, 0.5414, 0.7457], ["O", 0.5707, 0.2398, 0.8084], ["O", 0.1197, 0.7148, 0.9325], ["N", 0.6247, 0.7477, 0.8402], ["N", 0.4471, 0.9799, 0.4869], ["Hf", 0.2542, 0.8431, 0.893], ["N", 0.3667, 0.7135, 0.9694], ["N", 0.4714, 0.4521, 0.1928], ["O", 0.0019, 0.3648, 0.2707], ["O", 0.7454, 0.0811, 0.7835], ["O", 0.6136, 0.7211, 0.0842], ["Hf", 0.5523, 0.3472, 0.665], ["Hf", 0.7621, 0.2456, 0.8741], ["Hf", 0.3215, 0.299, 0.8517], ["Hf", 0.4923, 0.0767, 0.9163], ["N", 0.6653, 0.2134, 0.0356], ["O", 0.1537, 0.6772, 0.1739], ["Be", 0.9336, 0.2491, 0.2295], ["Hf", 0.4518, 0.8215, 0.0938], ["O", 0.2197, 0.467, 0.8237], ["Be", 0.7342, 0.2991, 0.1503], ["O", 0.667, 0.6706, 0.3649], ["Hf", 0.8872, 0.449, 0.6285], ["O", 0.8288, 0.681, 0.1428], ["N", 0.5834, 0.3997, 0.4531], ["O", 0.9393, 0.0181, 0.6764], ["Be", 0.3522, 0.5667, 0.9706], ["Hf", 0.6142, 0.5778, 0.5153], ["O", 0.9639, 0.7523, 0.6231], ["Hf", 0.3491, 0.142, 0.5838], ["O", 0.4149, 0.2362, 0.9955], ["N", 0.7152, 0.4438, 0.1544], ["O", 0.7404, 0.3705, 0.7159], ["O", 0.2653, 0.4067, 0.3047], ["O", 0.8559, 0.3262, 0.4792], ["O", 0.232, 0.6765, 0.3848], ["O", 0.6722, 0.455, 0.9297], ["Hf", 0.4462, 0.3347, 0.3364], ["O", 0.0023, 0.0137, 0.4597], ["O", 0.5531, 0.1899, 0.5594], ["O", 0.4406, 0.6879, 0.2319], ["Hf", 0.7008, 0.2406, 0.4065], ["Hf", 0.6713, 0.0689, 0.1599], ["Be", 0.1265, 0.0004, 0.5197], ["N", 0.5496, 0.1829, 0.2866], ["N", 0.3666, 0.3388, 0.6653], ["O", 0.1648, 0.0995, 0.6166], ["Hf", 0.8834, 0.8867, 0.5251], ["O", 0.3439, 0.1235, 0.7827], ["O", 0.0288, 0.5166, 0.0143], ["Hf", 0.8815, 0.8185, 0.2472]]}, "run_times": ["r²SCAN and HSE06 on the channel's crystal in our DFT code (8 atoms): 26 s on 16 vCPUs (Intel Xeon).", "melt, quench and vibrations of the glass with PET-MAD, 6 runs (108 atoms): 1,067 to 4,446 s each on 4 vCPUs (AMD EPYC, Intel Xeon).", "r²SCAN relaxation of the glass in our DFT code, 6 runs (108 atoms): 284 to 1,120 s each on 16 vCPUs (AMD EPYC, Intel Xeon).", "levels of the glass in our DFT code, once with HSE06 and twice with dielectric-dependent PBE0, 6 runs (108 atoms): 566 to 834 s each on 16 vCPUs (AMD EPYC, Intel Xeon).", "melt and quench of the insulator on the channel with PET-MAD, 10 runs (220 atoms): 476 to 1,952 s each on 16 vCPUs (AMD EPYC, Intel Xeon).", "r²SCAN relaxation of the stack in our DFT code, 10 runs (220 atoms): 134 to 892 s each on 16 vCPUs (AMD EPYC, Intel Xeon)."]}